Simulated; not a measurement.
{"material": "amorphous La₀.₇Sr₀.₃O₁.₃₅ on 4H-SiC", "family": "amorphous insulators on GaN and silicon carbide", "design": {"channel": "4H-SiC", "host": "La", "guest": "Sr", "share": 0.3, "nitrogen": 0}, "what": "one periodic stack of amorphous La₀.₇Sr₀.₃O₁.₃₅ and 4H-SiC(0001), with two interfaces", "formula": "La26Sr11C120H24O62Si120", "method": "Quenched from the melt with the learned potential PET-MAD, and partly relaxed in r²SCAN with the channel's inner planes held. The barriers use this stack's line-up, HSE06 edges for the channel, and dielectric-dependent PBE0 edges for the vibrating glass. The channel is two mirrored halves, whose backs are capped with hydrogen and face each other across a gap.", "check_against_measurements": {"summary": "Barriers for holes were compared with 18 photoemission values from three groups, mostly of simple oxides on GaN. A change of insulator within one group's values was 0.63 eV off, against 1.03 eV for predicting no change, but among the metal oxides alone it was hardly better than predicting no change. Barriers for electrons failed the same check (1.6 eV off, no better than no change), and oxynitrides, the interface's own dipole and the other properties are unchecked.", "properties": {"barrier for holes": {"bar": "missed, with an error in a change of 0.63 eV, where 0.5 was allowed and predicting no change gives 1.03", "least_change_taken_as_resolved": "0.65 eV"}}, "failed": {"barrier for electrons": "an error in a change of 1.63 eV, against a bar of 0.50 and 1.60 for predicting no change"}}, "known_limit": "Against 12 measured cases on GaN and SiC, ten of this method's conduction edges were within about 0.8 eV, as often high as low. MgO's was about 3 eV too low, and that of an oxide of Al and Ti 1.5 eV too high. So a change in the barrier for electrons between insulators was no better than predicting none.", "caveats": ["By our own rule, a cell is partly crystallised if its cations' strongest Bragg peak is over half a perfect crystal's. Glassy ones have 0.15 to 0.4 of it, and some lie between.", "The hybrid's gaps of these glasses can miss those of real films by about 2 eV either way. Silica's is 9.9 eV against a measured 8.9 (Afanas'ev and Stesmans, 2000), and MgO's barriers on GaN are 2.3 eV for holes and 0.1 for electrons, against a measured 1.2 and 2.8 (Supardan and colleagues, 2019)."], "quench_ps": 13.8, "partly_crystallised": false, "strongest_bragg_peak_of_the_cations": 0.364, "barriers_ev": {"electrons": -0.806, "holes": 2.429}, "r2scan_gap_at_one_k_point_ev": 0.77, "largest_force_left_ev_angstrom": 0.149, "structure_from_learned_potential": {"lattice_angstrom": [[9.228, 5.328, 0.0], [-9.228, 5.328, 0.0], [0.0, 0.0, 48.429]], "sites_fractional": [["Si", 0.9972, 0.5161, 0.5651], ["Si", 0.1793, 0.839, 0.5659], ["Si", 0.0038, 0.0001, 0.5684], ["Si", 0.1673, 0.3313, 0.5649], ["Si", 0.3238, 0.6567, 0.5656], ["Si", 0.3393, 0.1677, 0.5663], ["Si", 0.4924, 0.4968, 0.5649], ["Si", 0.6594, 0.8289, 0.569], ["Si", 0.5052, 0.0042, 0.5661], ["Si", 0.668, 0.3433, 0.5663], ["Si", 0.8292, 0.6696, 0.5656], ["Si", 0.8373, 0.1787, 0.569], ["C", 0.1678, 0.6708, 0.5518], ["C", 0.3397, 0.0041, 0.5524], ["C", 0.168, 0.1642, 0.5534], ["C", 0.3296, 0.4973, 0.5514], ["C", 0.4961, 0.8306, 0.5544], ["C", 0.4999, 0.3347, 0.5524], ["C", 0.6625, 0.6677, 0.5533], ["C", 0.8328, 0.0024, 0.5566], ["C", 0.6706, 0.1736, 0.554], ["C", 0.8301, 0.5054, 0.5519], ["C", 0.0037, 0.8344, 0.5543], ["C", 0.0018, 0.3424, 0.5543], ["Si", 0.1669, 0.6674, 0.5134], ["Si", 0.3344, 0.0007, 0.5138], ["Si", 0.1668, 0.1657, 0.5142], ["Si", 0.3326, 0.4995, 0.5132], ["Si", 0.4994, 0.8327, 0.5146], ["Si", 0.4999, 0.3332, 0.5138], ["Si", 0.6659, 0.6672, 0.5142], ["Si", 0.833, 0.0004, 0.5155], ["Si", 0.6676, 0.1681, 0.5145], ["Si", 0.8325, 0.5008, 0.5134], ["Si", 0.0008, 0.8337, 0.5145], ["Si", 0.9999, 0.3349, 0.5145], ["C", 0.1667, 0.5, 0.501], ["C", 0.3333, 0.8333, 0.501], ["C", 0.1667, 1.0, 0.501], ["C", 0.3333, 0.3333, 0.501], ["C", 0.5, 0.6667, 0.501], ["C", 0.5, 0.1667, 0.501], ["C", 0.6667, 0.5, 0.501], ["C", 0.8333, 0.8333, 0.501], ["C", 0.6667, 1.0, 0.501], ["C", 0.8333, 0.3333, 0.501], ["C", 0.0, 0.6667, 0.501], ["C", 0.0, 0.1667, 0.501], ["Si", 0.1667, 0.5, 0.4619], ["Si", 0.3333, 0.8333, 0.4619], ["Si", 0.1667, 1.0, 0.4619], ["Si", 0.3333, 0.3333, 0.4619], ["Si", 0.5, 0.6667, 0.4619], ["Si", 0.5, 0.1667, 0.4619], ["Si", 0.6667, 0.5, 0.4619], ["Si", 0.8333, 0.8333, 0.4619], ["Si", 0.6667, 1.0, 0.4619], ["Si", 0.8333, 0.3333, 0.4619], ["Si", 0.0, 0.6667, 0.4619], ["Si", 0.0, 0.1667, 0.4619], ["C", 0.1667, 0.6667, 0.4489], ["C", 0.3333, 0.0, 0.4489], ["C", 0.1667, 0.1667, 0.4489], ["C", 0.3333, 0.5, 0.4489], ["C", 0.5, 0.8333, 0.4489], ["C", 0.5, 0.3333, 0.4489], ["C", 0.6667, 0.6667, 0.4489], ["C", 0.8333, 0.0, 0.4489], ["C", 0.6667, 0.1667, 0.4489], ["C", 0.8333, 0.5, 0.4489], ["C", 0.0, 0.8333, 0.4489], ["C", 0.0, 0.3333, 0.4489], ["Si", 0.1667, 0.6667, 0.4099], ["Si", 0.3333, 0.0, 0.4099], ["Si", 0.1667, 0.1667, 0.4099], ["Si", 0.3333, 0.5, 0.4099], ["Si", 0.5, 0.8333, 0.4099], ["Si", 0.5, 0.3333, 0.4099], ["Si", 0.6667, 0.6667, 0.4099], ["Si", 0.8333, 0.0, 0.4099], ["Si", 0.6667, 0.1667, 0.4099], ["Si", 0.8333, 0.5, 0.4099], ["Si", 0.0, 0.8333, 0.4099], ["Si", 0.0, 0.3333, 0.4099], ["C", 1.0, 0.5, 0.397], ["C", 0.1667, 0.8333, 0.397], ["C", 0.0, 0.0, 0.397], ["C", 0.1667, 0.3333, 0.397], ["C", 0.3333, 0.6667, 0.397], ["C", 0.3333, 0.1667, 0.397], ["C", 0.5, 0.5, 0.397], ["C", 0.6667, 0.8333, 0.397], ["C", 0.5, 1.0, 0.397], ["C", 0.6667, 0.3333, 0.397], ["C", 0.8333, 0.6667, 0.397], ["C", 0.8333, 0.1667, 0.397], ["Si", 1.0, 0.5, 0.3579], ["Si", 0.1667, 0.8333, 0.3579], ["Si", 0.0, 0.0, 0.3579], ["Si", 0.1667, 0.3333, 0.3579], ["Si", 0.3333, 0.6667, 0.3579], ["Si", 0.3333, 0.1667, 0.3579], ["Si", 0.5, 0.5, 0.3579], ["Si", 0.6667, 0.8333, 0.3579], ["Si", 0.5, 1.0, 0.3579], ["Si", 0.6667, 0.3333, 0.3579], ["Si", 0.8333, 0.6667, 0.3579], ["Si", 0.8333, 0.1667, 0.3579], ["C", 0.1667, 0.6667, 0.3449], ["C", 0.3333, 0.0, 0.3449], ["C", 0.1667, 0.1667, 0.3449], ["C", 0.3333, 0.5, 0.3449], ["C", 0.5, 0.8333, 0.3449], ["C", 0.5, 0.3333, 0.3449], ["C", 0.6667, 0.6667, 0.3449], ["C", 0.8333, 0.0, 0.3449], ["C", 0.6667, 0.1667, 0.3449], ["C", 0.8333, 0.5, 0.3449], ["C", 0.0, 0.8333, 0.3449], ["C", 0.0, 0.3333, 0.3449], ["H", 0.1667, 0.6667, 0.3228], ["H", 0.3333, 0.0, 0.3228], ["H", 0.1667, 0.1667, 0.3228], ["H", 0.3333, 0.5, 0.3228], ["H", 0.5, 0.8333, 0.3228], ["H", 0.5, 0.3333, 0.3228], ["H", 0.6667, 0.6667, 0.3228], ["H", 0.8333, 0.0, 0.3228], ["H", 0.6667, 0.1667, 0.3228], ["H", 0.8333, 0.5, 0.3228], ["H", 0.0, 0.8333, 0.3228], ["H", 0.0, 0.3333, 0.3228], ["Si", 0.0006, 0.5001, 0.0059], ["Si", 0.1631, 0.8323, 0.9997], ["Si", 0.0035, 0.0028, 0.9994], ["Si", 0.1709, 0.3415, 0.0004], ["Si", 0.3314, 0.6687, 0.0001], ["Si", 0.3374, 0.1741, 0.9977], ["Si", 0.4996, 0.5065, 0.0008], ["Si", 0.6682, 0.8341, 0.9975], ["Si", 0.5053, 0.0024, 0.9973], ["Si", 0.6745, 0.3316, 0.9991], ["Si", 0.8316, 0.6648, 0.9993], ["Si", 0.8388, 0.167, 0.0004], ["C", 0.1672, 0.6696, 0.0143], ["C", 0.3351, 0.0025, 0.0108], ["C", 0.1702, 0.1713, 0.0123], ["C", 0.3342, 0.5047, 0.0142], ["C", 0.5016, 0.8352, 0.0117], ["C", 0.5059, 0.3374, 0.0116], ["C", 0.6688, 0.6698, 0.0129], ["C", 0.8349, 0.9992, 0.0126], ["C", 0.6697, 0.1657, 0.0128], ["C", 0.8329, 0.5003, 0.0138], ["C", 0.9985, 0.8333, 0.0128], ["C", 0.0016, 0.3335, 0.0144], ["Si", 0.167, 0.6674, 0.0528], ["Si", 0.3339, 0.0008, 0.0508], ["Si", 0.1676, 0.1674, 0.0514], ["Si", 0.3337, 0.5009, 0.0524], ["Si", 0.5008, 0.834, 0.0511], ["Si", 0.5009, 0.3336, 0.0512], ["Si", 0.6673, 0.6679, 0.0517], ["Si", 0.8331, 0.9991, 0.0515], ["Si", 0.6665, 0.1659, 0.0516], ["Si", 0.8327, 0.5, 0.0526], ["Si", 0.9995, 0.8336, 0.0517], ["Si", 0.0002, 0.333, 0.0529], ["C", 0.1667, 0.5, 0.0649], ["C", 0.3333, 0.8333, 0.0649], ["C", 0.1667, 1.0, 0.0649], ["C", 0.3333, 0.3333, 0.0649], ["C", 0.5, 0.6667, 0.0649], ["C", 0.5, 0.1667, 0.0649], ["C", 0.6667, 0.5, 0.0649], ["C", 0.8333, 0.8333, 0.0649], ["C", 0.6667, 1.0, 0.0649], ["C", 0.8333, 0.3333, 0.0649], ["C", 0.0, 0.6667, 0.0649], ["C", 0.0, 0.1667, 0.0649], ["Si", 0.1667, 0.5, 0.104], ["Si", 0.3333, 0.8333, 0.104], ["Si", 0.1667, 1.0, 0.104], ["Si", 0.3333, 0.3333, 0.104], ["Si", 0.5, 0.6667, 0.104], ["Si", 0.5, 0.1667, 0.104], ["Si", 0.6667, 0.5, 0.104], ["Si", 0.8333, 0.8333, 0.104], ["Si", 0.6667, 1.0, 0.104], ["Si", 0.8333, 0.3333, 0.104], ["Si", 0.0, 0.6667, 0.104], ["Si", 0.0, 0.1667, 0.104], ["C", 0.1667, 0.6667, 0.117], ["C", 0.3333, 0.0, 0.117], ["C", 0.1667, 0.1667, 0.117], ["C", 0.3333, 0.5, 0.117], ["C", 0.5, 0.8333, 0.117], ["C", 0.5, 0.3333, 0.117], ["C", 0.6667, 0.6667, 0.117], ["C", 0.8333, 0.0, 0.117], ["C", 0.6667, 0.1667, 0.117], ["C", 0.8333, 0.5, 0.117], ["C", 0.0, 0.8333, 0.117], ["C", 0.0, 0.3333, 0.117], ["Si", 0.1667, 0.6667, 0.156], ["Si", 0.3333, 0.0, 0.156], ["Si", 0.1667, 0.1667, 0.156], ["Si", 0.3333, 0.5, 0.156], ["Si", 0.5, 0.8333, 0.156], ["Si", 0.5, 0.3333, 0.156], ["Si", 0.6667, 0.6667, 0.156], ["Si", 0.8333, 0.0, 0.156], ["Si", 0.6667, 0.1667, 0.156], ["Si", 0.8333, 0.5, 0.156], ["Si", 0.0, 0.8333, 0.156], ["Si", 0.0, 0.3333, 0.156], ["C", 1.0, 0.5, 0.1689], ["C", 0.1667, 0.8333, 0.1689], ["C", 0.0, 0.0, 0.1689], ["C", 0.1667, 0.3333, 0.1689], ["C", 0.3333, 0.6667, 0.1689], ["C", 0.3333, 0.1667, 0.1689], ["C", 0.5, 0.5, 0.1689], ["C", 0.6667, 0.8333, 0.1689], ["C", 0.5, 1.0, 0.1689], ["C", 0.6667, 0.3333, 0.1689], ["C", 0.8333, 0.6667, 0.1689], ["C", 0.8333, 0.1667, 0.1689], ["Si", 1.0, 0.5, 0.208], ["Si", 0.1667, 0.8333, 0.208], ["Si", 0.0, 0.0, 0.208], ["Si", 0.1667, 0.3333, 0.208], ["Si", 0.3333, 0.6667, 0.208], ["Si", 0.3333, 0.1667, 0.208], ["Si", 0.5, 0.5, 0.208], ["Si", 0.6667, 0.8333, 0.208], ["Si", 0.5, 1.0, 0.208], ["Si", 0.6667, 0.3333, 0.208], ["Si", 0.8333, 0.6667, 0.208], ["Si", 0.8333, 0.1667, 0.208], ["C", 0.1667, 0.6667, 0.221], ["C", 0.3333, 0.0, 0.221], ["C", 0.1667, 0.1667, 0.221], ["C", 0.3333, 0.5, 0.221], ["C", 0.5, 0.8333, 0.221], ["C", 0.5, 0.3333, 0.221], ["C", 0.6667, 0.6667, 0.221], ["C", 0.8333, 0.0, 0.221], ["C", 0.6667, 0.1667, 0.221], ["C", 0.8333, 0.5, 0.221], ["C", 0.0, 0.8333, 0.221], ["C", 0.0, 0.3333, 0.221], ["H", 0.1667, 0.6667, 0.2431], ["H", 0.3333, 0.0, 0.2431], ["H", 0.1667, 0.1667, 0.2431], ["H", 0.3333, 0.5, 0.2431], ["H", 0.5, 0.8333, 0.2431], ["H", 0.5, 0.3333, 0.2431], ["H", 0.6667, 0.6667, 0.2431], ["H", 0.8333, 0.0, 0.2431], ["H", 0.6667, 0.1667, 0.2431], ["H", 0.8333, 0.5, 0.2431], ["H", 0.0, 0.8333, 0.2431], ["H", 0.0, 0.3333, 0.2431], ["La", 0.8266, 0.1406, 0.787], ["O", 0.1461, 0.8111, 0.9664], ["La", 0.576, 0.4135, 0.9379], ["O", 0.9065, 0.4813, 0.8533], ["O", 0.9912, 0.5516, 0.5983], ["O", 0.5892, 0.312, 0.8957], ["La", 0.118, 0.8248, 0.8777], ["O", 0.9543, 0.6786, 0.9108], ["O", 0.9689, 0.3553, 0.9167], ["O", 0.06, 0.9395, 0.7151], ["O", 0.7108, 0.364, 0.7161], ["O", 0.424, 0.0452, 0.6733], ["O", 0.2269, 0.6532, 0.9088], ["O", 0.0636, 0.379, 0.7976], ["O", 0.2229, 0.6788, 0.8438], ["La", 0.0817, 0.4383, 0.6225], ["Sr", 0.9126, 0.0393, 0.8587], ["O", 0.8317, 0.1737, 0.6862], ["O", 0.1662, 0.0362, 0.9044], ["O", 0.3566, 0.1637, 0.6], ["La", 0.3406, 0.5824, 0.687], ["O", 0.489, 0.5195, 0.9677], ["O", 0.2948, 0.3766, 0.7141], ["O", 0.6418, 0.6391, 0.9133], ["O", 0.4055, 0.0136, 0.8018], ["Sr", 0.7427, 0.5817, 0.8733], ["O", 0.0355, 0.492, 0.7267], ["La", 0.1067, 0.205, 0.933], ["O", 0.3086, 0.2863, 0.7818], ["O", 0.6278, 0.9835, 0.7612], ["La", 0.1913, 0.4031, 0.755], ["O", 0.2016, 0.6744, 0.6619], ["Sr", 0.4581, 0.2784, 0.7013], ["O", 0.4766, 0.3438, 0.6536], ["O", 0.8254, 0.6453, 0.966], ["O", 0.0139, 0.9936, 0.6026], ["La", 0.4506, 0.9046, 0.8373], ["Sr", 0.6393, 0.766, 0.7707], ["Sr", 0.825, 0.0058, 0.6289], ["O", 0.8028, 0.7185, 0.7429], ["O", 0.9287, 0.8248, 0.86], ["Sr", 0.6698, 0.2807, 0.8434], ["O", 0.8196, 0.6755, 0.5997], ["O", 0.5838, 0.7012, 0.6702], ["O", 0.6409, 0.8123, 0.6032], ["O", 0.9763, 0.9676, 0.6623], ["O", 0.1698, 0.3624, 0.9676], ["O", 0.3824, 0.0144, 0.8665], ["La", 0.3535, 0.2374, 0.8774], ["O", 0.3713, 0.7801, 0.715], ["O", 0.8514, 0.2045, 0.603], ["La", 0.8558, 0.5282, 0.7519], ["O", 0.389, 0.0666, 0.7373], ["Sr", 0.2206, 0.2023, 0.6323], ["La", 0.619, 0.5706, 0.6309], ["O", 0.0617, 0.7261, 0.7752], ["La", 0.0326, 0.9471, 0.7626], ["La", 0.5427, 0.1909, 0.6298], ["O", 0.5008, 0.3966, 0.8401], ["La", 0.0412, 0.5789, 0.9432], ["Sr", 0.3146, 0.9887, 0.9381], ["La", 0.0408, 0.1629, 0.6974], ["La", 0.8549, 0.8263, 0.9323], ["La", 0.4293, 0.6332, 0.9317], ["O", 0.7465, 0.3593, 0.7886], ["La", 0.4778, 0.2092, 0.776], ["O", 0.1604, 0.292, 0.857], ["O", 0.7104, 0.0744, 0.8348], ["La", 0.0989, 0.4624, 0.8777], ["O", 0.52, 0.0132, 0.9637], ["O", 0.6696, 0.8303, 0.9638], ["O", 0.0093, 0.1629, 0.7468], ["O", 0.8619, 0.1753, 0.9673], ["O", 0.1653, 0.3187, 0.5986], ["O", 0.5186, 0.0131, 0.6], ["La", 0.2339, 0.866, 0.6951], ["O", 0.3455, 0.1896, 0.964], ["Sr", 0.604, 0.0521, 0.7136], ["La", 0.3185, 0.4258, 0.8186], ["O", 0.8658, 0.9491, 0.7916], ["La", 0.7403, 0.1481, 0.9303], ["Sr", 0.4129, 0.809, 0.6276], ["La", 0.8279, 0.7738, 0.6935], ["O", 0.2071, 0.846, 0.5996], ["O", 0.8585, 0.0403, 0.9097], ["O", 0.6993, 0.332, 0.9657], ["Sr", 0.3457, 0.8312, 0.7637], ["O", 0.3077, 0.6663, 0.9671], ["O", 0.0105, 0.0048, 0.9658], ["La", 0.017, 0.7777, 0.6261], ["O", 0.8833, 0.6293, 0.6688], ["O", 0.1353, 0.3597, 0.6648], ["O", 0.337, 0.383, 0.913], ["La", 0.9121, 0.4245, 0.6871], ["O", 0.6716, 0.3667, 0.5999], ["La", 0.0367, 0.5682, 0.8126], ["O", 0.3837, 0.6236, 0.7858], ["O", 0.2922, 0.6216, 0.5987], ["O", 0.4689, 0.4841, 0.598]]}, "structure_after_r2scan": {"lattice_angstrom": [[9.228, 5.328, 0.0], [-9.228, 5.328, 0.0], [0.0, 0.0, 48.429]], "sites_fractional": [["Si", 0.9956, 0.5107, 0.5649], ["Si", 0.1753, 0.8365, 0.5652], ["Si", 0.0011, 0.9978, 0.5675], ["Si", 0.1667, 0.3302, 0.5648], ["Si", 0.3246, 0.6582, 0.565], ["Si", 0.3367, 0.1652, 0.5655], ["Si", 0.4923, 0.4972, 0.5645], ["Si", 0.6615, 0.8291, 0.5681], ["Si", 0.5012, 0.9974, 0.5655], ["Si", 0.665, 0.3377, 0.5665], ["Si", 0.827, 0.6655, 0.565], ["Si", 0.8355, 0.1747, 0.5689], ["C", 0.1657, 0.6683, 0.5517], ["C", 0.3374, 0.0013, 0.5521], ["C", 0.1664, 0.1628, 0.5532], ["C", 0.3289, 0.4967, 0.5514], ["C", 0.4965, 0.8285, 0.5536], ["C", 0.4988, 0.3337, 0.5525], ["C", 0.6622, 0.6663, 0.5529], ["C", 0.8324, 0.0013, 0.5558], ["C", 0.6676, 0.1693, 0.5543], ["C", 0.8279, 0.5008, 0.552], ["C", 0.0006, 0.8319, 0.5539], ["C", 0.0003, 0.3389, 0.5542], ["Si", 0.1666, 0.667, 0.5134], ["Si", 0.3342, 0.0002, 0.5136], ["Si", 0.1666, 0.1656, 0.5141], ["Si", 0.3325, 0.4994, 0.5133], ["Si", 0.4995, 0.8321, 0.5143], ["Si", 0.4999, 0.3332, 0.5138], ["Si", 0.6657, 0.6668, 0.514], ["Si", 0.8329, 0.0003, 0.5153], ["Si", 0.6672, 0.1674, 0.5146], ["Si", 0.8319, 0.4998, 0.5135], ["Si", 0.0002, 0.8331, 0.5143], ["Si", 0.9998, 0.3344, 0.5145], ["C", 0.1667, 0.5, 0.501], ["C", 0.3333, 0.8333, 0.501], ["C", 0.1667, 1.0, 0.501], ["C", 0.3333, 0.3333, 0.501], ["C", 0.5, 0.6667, 0.501], ["C", 0.5, 0.1667, 0.501], ["C", 0.6667, 0.5, 0.501], ["C", 0.8333, 0.8333, 0.501], ["C", 0.6667, 1.0, 0.501], ["C", 0.8333, 0.3333, 0.501], ["C", 0.0, 0.6667, 0.501], ["C", 0.0, 0.1667, 0.501], ["Si", 0.1667, 0.5, 0.4619], ["Si", 0.3333, 0.8333, 0.4619], ["Si", 0.1667, 1.0, 0.4619], ["Si", 0.3333, 0.3333, 0.4619], ["Si", 0.5, 0.6667, 0.4619], ["Si", 0.5, 0.1667, 0.4619], ["Si", 0.6667, 0.5, 0.4619], ["Si", 0.8333, 0.8333, 0.4619], ["Si", 0.6667, 1.0, 0.4619], ["Si", 0.8333, 0.3333, 0.4619], ["Si", 0.0, 0.6667, 0.4619], ["Si", 0.0, 0.1667, 0.4619], ["C", 0.1667, 0.6667, 0.4489], ["C", 0.3333, 0.0, 0.4489], ["C", 0.1667, 0.1667, 0.4489], ["C", 0.3333, 0.5, 0.4489], ["C", 0.5, 0.8333, 0.4489], ["C", 0.5, 0.3333, 0.4489], ["C", 0.6667, 0.6667, 0.4489], ["C", 0.8333, 0.0, 0.4489], ["C", 0.6667, 0.1667, 0.4489], ["C", 0.8333, 0.5, 0.4489], ["C", 0.0, 0.8333, 0.4489], ["C", 0.0, 0.3333, 0.4489], ["Si", 0.1667, 0.6667, 0.4099], ["Si", 0.3333, 0.0, 0.4099], ["Si", 0.1667, 0.1667, 0.4099], ["Si", 0.3333, 0.5, 0.4099], ["Si", 0.5, 0.8333, 0.4099], ["Si", 0.5, 0.3333, 0.4099], ["Si", 0.6667, 0.6667, 0.4099], ["Si", 0.8333, 0.0, 0.4099], ["Si", 0.6667, 0.1667, 0.4099], ["Si", 0.8333, 0.5, 0.4099], ["Si", 0.0, 0.8333, 0.4099], ["Si", 0.0, 0.3333, 0.4099], ["C", 1.0, 0.5, 0.397], ["C", 0.1667, 0.8333, 0.397], ["C", 0.0, 0.0, 0.397], ["C", 0.1667, 0.3333, 0.397], ["C", 0.3333, 0.6667, 0.397], ["C", 0.3333, 0.1667, 0.397], ["C", 0.5, 0.5, 0.397], ["C", 0.6667, 0.8333, 0.397], ["C", 0.5, 1.0, 0.397], ["C", 0.6667, 0.3333, 0.397], ["C", 0.8333, 0.6667, 0.397], ["C", 0.8333, 0.1667, 0.397], ["Si", 1.0, 0.5, 0.3579], ["Si", 0.1667, 0.8333, 0.3579], ["Si", 0.0, 0.0, 0.3579], ["Si", 0.1667, 0.3333, 0.3579], ["Si", 0.3333, 0.6667, 0.3579], ["Si", 0.3333, 0.1667, 0.3579], ["Si", 0.5, 0.5, 0.3579], ["Si", 0.6667, 0.8333, 0.3579], ["Si", 0.5, 1.0, 0.3579], ["Si", 0.6667, 0.3333, 0.3579], ["Si", 0.8333, 0.6667, 0.3579], ["Si", 0.8333, 0.1667, 0.3579], ["C", 0.1667, 0.6667, 0.3449], ["C", 0.3333, 0.0, 0.3449], ["C", 0.1667, 0.1667, 0.3449], ["C", 0.3333, 0.5, 0.3449], ["C", 0.5, 0.8333, 0.3449], ["C", 0.5, 0.3333, 0.3449], ["C", 0.6667, 0.6667, 0.3449], ["C", 0.8333, 0.0, 0.3449], ["C", 0.6667, 0.1667, 0.3449], ["C", 0.8333, 0.5, 0.3449], ["C", 0.0, 0.8333, 0.3449], ["C", 0.0, 0.3333, 0.3449], ["H", 0.1667, 0.6667, 0.3228], ["H", 0.3333, 0.0, 0.3228], ["H", 0.1667, 0.1667, 0.3228], ["H", 0.3333, 0.5, 0.3228], ["H", 0.5, 0.8333, 0.3228], ["H", 0.5, 0.3333, 0.3228], ["H", 0.6667, 0.6667, 0.3228], ["H", 0.8333, 0.0, 0.3228], ["H", 0.6667, 0.1667, 0.3228], ["H", 0.8333, 0.5, 0.3228], ["H", 0.0, 0.8333, 0.3228], ["H", 0.0, 0.3333, 0.3228], ["Si", 0.0011, 0.4985, 0.0101], ["Si", 0.1598, 0.829, 0.9995], ["Si", 0.9998, 0.998, 0.9993], ["Si", 0.1719, 0.3411, 0.9996], ["Si", 0.3323, 0.6681, 0.0002], ["Si", 0.3358, 0.1704, 0.9973], ["Si", 0.499, 0.5034, 0.0007], ["Si", 0.6658, 0.8317, 0.9979], ["Si", 0.5034, 0.0003, 0.9977], ["Si", 0.6753, 0.33, 0.9991], ["Si", 0.8309, 0.6644, 0.9997], ["Si", 0.8368, 0.1633, 0.0002], ["C", 0.1668, 0.6676, 0.0142], ["C", 0.3328, 0.9994, 0.0106], ["C", 0.1685, 0.1693, 0.0114], ["C", 0.3342, 0.5031, 0.0139], ["C", 0.5007, 0.8342, 0.012], ["C", 0.5054, 0.3346, 0.0112], ["C", 0.6672, 0.6673, 0.0129], ["C", 0.8334, 0.997, 0.0127], ["C", 0.6692, 0.1641, 0.0126], ["C", 0.8338, 0.4993, 0.0137], ["C", 0.9976, 0.8315, 0.013], ["C", 0.0014, 0.3316, 0.0139], ["Si", 0.1675, 0.6678, 0.0533], ["Si", 0.3331, 0.0002, 0.0507], ["Si", 0.1675, 0.1672, 0.051], ["Si", 0.334, 0.5006, 0.0522], ["Si", 0.5009, 0.8337, 0.0512], ["Si", 0.5007, 0.3328, 0.0511], ["Si", 0.667, 0.6678, 0.0516], ["Si", 0.8324, 0.9984, 0.0515], ["Si", 0.6661, 0.1651, 0.0516], ["Si", 0.8322, 0.4999, 0.0531], ["Si", 0.9992, 0.8336, 0.0517], ["Si", 0.0002, 0.3319, 0.0532], ["C", 0.1667, 0.5, 0.0649], ["C", 0.3333, 0.8333, 0.0649], ["C", 0.1667, 1.0, 0.0649], ["C", 0.3333, 0.3333, 0.0649], ["C", 0.5, 0.6667, 0.0649], ["C", 0.5, 0.1667, 0.0649], ["C", 0.6667, 0.5, 0.0649], ["C", 0.8333, 0.8333, 0.0649], ["C", 0.6667, 1.0, 0.0649], ["C", 0.8333, 0.3333, 0.0649], ["C", 0.0, 0.6667, 0.0649], ["C", 0.0, 0.1667, 0.0649], ["Si", 0.1667, 0.5, 0.104], ["Si", 0.3333, 0.8333, 0.104], ["Si", 0.1667, 1.0, 0.104], ["Si", 0.3333, 0.3333, 0.104], ["Si", 0.5, 0.6667, 0.104], ["Si", 0.5, 0.1667, 0.104], ["Si", 0.6667, 0.5, 0.104], ["Si", 0.8333, 0.8333, 0.104], ["Si", 0.6667, 1.0, 0.104], ["Si", 0.8333, 0.3333, 0.104], ["Si", 0.0, 0.6667, 0.104], ["Si", 0.0, 0.1667, 0.104], ["C", 0.1667, 0.6667, 0.117], ["C", 0.3333, 0.0, 0.117], ["C", 0.1667, 0.1667, 0.117], ["C", 0.3333, 0.5, 0.117], ["C", 0.5, 0.8333, 0.117], ["C", 0.5, 0.3333, 0.117], ["C", 0.6667, 0.6667, 0.117], ["C", 0.8333, 0.0, 0.117], ["C", 0.6667, 0.1667, 0.117], ["C", 0.8333, 0.5, 0.117], ["C", 0.0, 0.8333, 0.117], ["C", 0.0, 0.3333, 0.117], ["Si", 0.1667, 0.6667, 0.156], ["Si", 0.3333, 0.0, 0.156], ["Si", 0.1667, 0.1667, 0.156], ["Si", 0.3333, 0.5, 0.156], ["Si", 0.5, 0.8333, 0.156], ["Si", 0.5, 0.3333, 0.156], ["Si", 0.6667, 0.6667, 0.156], ["Si", 0.8333, 0.0, 0.156], ["Si", 0.6667, 0.1667, 0.156], ["Si", 0.8333, 0.5, 0.156], ["Si", 0.0, 0.8333, 0.156], ["Si", 0.0, 0.3333, 0.156], ["C", 1.0, 0.5, 0.1689], ["C", 0.1667, 0.8333, 0.1689], ["C", 0.0, 0.0, 0.1689], ["C", 0.1667, 0.3333, 0.1689], ["C", 0.3333, 0.6667, 0.1689], ["C", 0.3333, 0.1667, 0.1689], ["C", 0.5, 0.5, 0.1689], ["C", 0.6667, 0.8333, 0.1689], ["C", 0.5, 1.0, 0.1689], ["C", 0.6667, 0.3333, 0.1689], ["C", 0.8333, 0.6667, 0.1689], ["C", 0.8333, 0.1667, 0.1689], ["Si", 1.0, 0.5, 0.208], ["Si", 0.1667, 0.8333, 0.208], ["Si", 0.0, 0.0, 0.208], ["Si", 0.1667, 0.3333, 0.208], ["Si", 0.3333, 0.6667, 0.208], ["Si", 0.3333, 0.1667, 0.208], ["Si", 0.5, 0.5, 0.208], ["Si", 0.6667, 0.8333, 0.208], ["Si", 0.5, 1.0, 0.208], ["Si", 0.6667, 0.3333, 0.208], ["Si", 0.8333, 0.6667, 0.208], ["Si", 0.8333, 0.1667, 0.208], ["C", 0.1667, 0.6667, 0.221], ["C", 0.3333, 0.0, 0.221], ["C", 0.1667, 0.1667, 0.221], ["C", 0.3333, 0.5, 0.221], ["C", 0.5, 0.8333, 0.221], ["C", 0.5, 0.3333, 0.221], ["C", 0.6667, 0.6667, 0.221], ["C", 0.8333, 0.0, 0.221], ["C", 0.6667, 0.1667, 0.221], ["C", 0.8333, 0.5, 0.221], ["C", 0.0, 0.8333, 0.221], ["C", 0.0, 0.3333, 0.221], ["H", 0.1667, 0.6667, 0.2431], ["H", 0.3333, 0.0, 0.2431], ["H", 0.1667, 0.1667, 0.2431], ["H", 0.3333, 0.5, 0.2431], ["H", 0.5, 0.8333, 0.2431], ["H", 0.5, 0.3333, 0.2431], ["H", 0.6667, 0.6667, 0.2431], ["H", 0.8333, 0.0, 0.2431], ["H", 0.6667, 0.1667, 0.2431], ["H", 0.8333, 0.5, 0.2431], ["H", 0.0, 0.8333, 0.2431], ["H", 0.0, 0.3333, 0.2431], ["La", 0.7988, 0.0769, 0.7862], ["O", 0.1381, 0.8002, 0.9664], ["La", 0.5664, 0.3949, 0.9386], ["O", 0.8876, 0.4409, 0.8532], ["O", 0.988, 0.5413, 0.5982], ["O", 0.5649, 0.2629, 0.8996], ["La", 0.0949, 0.7995, 0.8795], ["O", 0.9157, 0.6441, 0.9112], ["O", 0.9506, 0.3417, 0.9177], ["O", 0.0446, 0.8851, 0.7143], ["O", 0.6926, 0.3015, 0.7125], ["O", 0.4086, 0.9926, 0.6714], ["O", 0.1962, 0.6427, 0.9079], ["O", 0.0328, 0.3178, 0.7956], ["O", 0.2162, 0.6087, 0.84], ["La", 0.0955, 0.4494, 0.6228], ["Sr", 0.8898, 0.0102, 0.8598], ["O", 0.8093, 0.1038, 0.6838], ["O", 0.1413, 0.0072, 0.9049], ["O", 0.351, 0.1593, 0.5991], ["La", 0.3332, 0.5291, 0.6862], ["O", 0.4863, 0.5099, 0.9674], ["O", 0.2724, 0.3143, 0.713], ["O", 0.6112, 0.611, 0.9123], ["O", 0.3726, 0.9445, 0.8007], ["Sr", 0.7212, 0.5541, 0.8728], ["O", 0.0115, 0.4228, 0.7248], ["La", 0.0773, 0.1848, 0.9346], ["O", 0.2932, 0.2411, 0.7827], ["O", 0.6045, 0.9224, 0.7596], ["La", 0.1683, 0.341, 0.7543], ["O", 0.2236, 0.6375, 0.66], ["Sr", 0.436, 0.216, 0.7004], ["O", 0.4556, 0.3105, 0.6542], ["O", 0.8222, 0.6403, 0.9664], ["O", 0.0095, 0.9901, 0.6017], ["La", 0.4229, 0.859, 0.8383], ["Sr", 0.6103, 0.7026, 0.7671], ["Sr", 0.8281, 0.0032, 0.6299], ["O", 0.781, 0.6589, 0.7402], ["O", 0.9051, 0.7945, 0.8605], ["Sr", 0.6441, 0.2333, 0.8481], ["O", 0.8143, 0.6656, 0.5992], ["O", 0.5768, 0.6593, 0.669], ["O", 0.6503, 0.8173, 0.6021], ["O", 0.9725, 0.9293, 0.6608], ["O", 0.1718, 0.3645, 0.9665], ["O", 0.3509, 0.981, 0.865], ["La", 0.3266, 0.2075, 0.8788], ["O", 0.3548, 0.7216, 0.7141], ["O", 0.8475, 0.1958, 0.6029], ["La", 0.8323, 0.4624, 0.7488], ["O", 0.3764, 0.0159, 0.7369], ["Sr", 0.2048, 0.1847, 0.6309], ["La", 0.6175, 0.5321, 0.6301], ["O", 0.0346, 0.6614, 0.7735], ["La", 0.0005, 0.8769, 0.7614], ["La", 0.5211, 0.1599, 0.6284], ["O", 0.4826, 0.3618, 0.8427], ["La", 0.0105, 0.5638, 0.9433], ["Sr", 0.3082, 0.974, 0.9381], ["La", 0.0267, 0.1093, 0.6972], ["La", 0.8234, 0.8056, 0.9326], ["La", 0.3919, 0.5939, 0.9325], ["O", 0.717, 0.2998, 0.7851], ["La", 0.4512, 0.1481, 0.7762], ["O", 0.1387, 0.2528, 0.8561], ["O", 0.6814, 0.0274, 0.835], ["La", 0.0884, 0.4343, 0.8786], ["O", 0.5177, 0.0131, 0.9639], ["O", 0.6642, 0.8257, 0.9643], ["O", 0.9822, 0.0982, 0.746], ["O", 0.8617, 0.1717, 0.9671], ["O", 0.1678, 0.3208, 0.5986], ["O", 0.5068, 0.9915, 0.5995], ["La", 0.217, 0.8034, 0.6924], ["O", 0.3445, 0.1821, 0.9633], ["Sr", 0.5856, 0.9971, 0.7126], ["La", 0.2992, 0.3862, 0.8186], ["O", 0.8297, 0.8794, 0.7896], ["La", 0.721, 0.1377, 0.9313], ["Sr", 0.4444, 0.7928, 0.6296], ["La", 0.8198, 0.7263, 0.6918], ["O", 0.1986, 0.8452, 0.599], ["O", 0.8364, 0.0229, 0.9095], ["O", 0.7083, 0.3355, 0.9656], ["Sr", 0.3211, 0.7698, 0.7627], ["O", 0.3079, 0.6692, 0.9673], ["O", 0.9988, 0.9897, 0.9656], ["La", 0.0129, 0.7721, 0.6249], ["O", 0.9084, 0.6028, 0.6699], ["O", 0.1035, 0.3151, 0.6648], ["O", 0.2932, 0.3618, 0.9106], ["La", 0.895, 0.3559, 0.6848], ["O", 0.6619, 0.3519, 0.6007], ["La", 0.0115, 0.5079, 0.8115], ["O", 0.3527, 0.5594, 0.7812], ["O", 0.2973, 0.6302, 0.5983], ["O", 0.4718, 0.4899, 0.598]]}, "definitions": "The barrier for holes is the channel's valence edge less the insulator's, and that for electrons is the insulator's conduction edge less the channel's. By our own rule, the glass's valence edge passes over one filled level for every 20 anions, which in oxides usually puts it 0.2 to 0.7 eV under the highest, and with nitrogen can put it further. Its conduction edge passes over up to as many empty levels that are spread over fewer than ten atoms.", "run_times": ["r²SCAN and HSE06 on the channel's crystal (8 atoms): 8 s on 16 vCPUs (Intel Xeon).", "melt, quench and vibrations of the glass with PET-MAD, 6 runs (94 atoms): 1,243 to 1,308 s each on 4 vCPUs (AMD EPYC).", "r²SCAN relaxation of the glass in the DFT code, 6 runs (94 atoms): 327 to 1,416 s each on 16 vCPUs (Intel Xeon).", "levels of the glass in the DFT code, once with HSE06 and twice with dielectric-dependent PBE0, 6 runs (94 atoms): 475 to 871 s each on 16 vCPUs (Intel Xeon).", "melt and quench of the insulator on the channel with PET-MAD, 10 runs (267 atoms): 1,314 to 2,033 s each on 16 vCPUs (AMD EPYC).", "r²SCAN relaxation of the stack in the DFT code, 10 runs (363 atoms): 246 to 812 s each on 16 vCPUs (Intel Xeon)."]}